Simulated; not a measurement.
{"material": "Re(0001) on YF₃(001) (β-YF₃ structure)", "family": "metal films on oxides and halides", "design": {"metal": "Re(0001)", "substrate": "YF3(001)"}, "interface": "Re(0001) on YF₃(001) (β-YF₃ structure)", "metal_structure": "hcp", "model": "A clean film on a clean face, at 0 K. It is strained to a common cell with at least six of its atoms to a layer, and never to a smaller one or a multiple of that, even where the two lattices match, so it usually meets the face at many different sites. The work of adhesion is the work to part them, or twice the metal's surface energy if that is less. The contact angle follows from it by the Young–Dupré equation.", "method": "r²SCAN+rVV10 with PAW at 450 eV, in the DFT code. The learned potential PET-MAD searched for the face's reconstruction and the film's placing, and DFT relaxed the lowest that it found, with the ceramic's lower half held and the film's outer layers rigid. There is no dipole correction. Each material's crystal and surface energy, and an insulator's band edges, were calculated once beforehand, and aren't among this design's timed runs.", "check_against_measurements": {"summary": "The work of adhesion was compared with published wetting, mostly read at second hand (Harding 1970, Ogino 1973, Li 1992, Gladkikh 2015, and others). Nearly all is of liquid drops, whose works were divided by 0.78, the median ratio of the liquids' measured tensions to the calculated surface energies. On 46 pairs, changes were 0.73 J/m² off, against 0.84 for predicting none, but changes of substrate alone were no better than predicting none, and Fe, Co and Ni on silica came out about 1 J/m² too low. So the least change is supported only for a change of metal. A single contact angle, fitted to all pairs, does better, at 0.60. Pairs that reacted in the laboratory were left out, though some are allowed here, such as Ti on MgO. The angle was not scored, and the height and the barrier are unchecked. Three pairs that were found later, on Y₂O₃ and BaTiO₃, were missed by 0.4 to 0.6 J/m², and leave those figures nearly as they are. Only 16 of the listed crystals were compared, so the rest are unchecked, as are films of Sb, Bi and compounds.", "properties": {"work of adhesion": {"bar": "missed, with an error in a change of 0.73 J/m² where at most 0.45 was allowed, and 73% of signs right where 80% were needed", "least_change_taken_as_resolved": "0.8 J/m²"}}, "failed": {"a work of adhesion's change between two substrates": "an error in a change of 0.68 J/m², against a bar of 0.45 and 0.60 for predicting no change"}}, "known_limit": "The work to part is the strained film's, while the metal's surface energy is the unstrained one. The contact angle, the cap on the work of adhesion and any interface energy therefore mix the two, and may be biased where the strain changes the film's area by over 5%, as it does in this cell. The size of that bias wasn't calculated.", "work_of_adhesion_J_per_m2": 0.75, "work_to_part_J_per_m2": 0.75, "work_to_part_before_sides_relax_J_per_m2": 1.19, "work_to_part_by_PET_MAD_J_per_m2": 0.61, "given_back_as_sides_relax_J_per_m2": {"film": 0.13, "ceramic": 0.31}, "contact_angle_degrees": 140, "metal_surface_energy_J_per_m2": 3.21, "ceramic_surface_energy_mean_of_both_faces_J_per_m2": 1.05, "first_layer_above_highest_ceramic_atom_angstrom": 2.24, "first_layer_to_nearest_ceramic_atom": {"Re–F": {"least_angstrom": 2.18, "mean_angstrom": 2.91, "film_atoms": 14, "film_atoms_near_the_least": 5, "near_means_within_angstrom": 0.35}, "Re–Y": {"least_angstrom": 3.08, "mean_angstrom": 3.65, "film_atoms": 14, "film_atoms_near_the_least": 3, "near_means_within_angstrom": 0.35}}, "in_the_top_angstrom_of_a_cell_of_the_bare_face": "3 F and 1 Y", "area_angstrom2": 87.0, "film_principal_strains": [0.0091, -0.061], "angle_as_laid_between_film_shortest_in_plane_bond_and_face_shortest_repeat_degrees": 10.2, "k_mesh": [4, 2, 1], "electron_barrier_with_HSE06_edges_eV": 4.03, "ceramic_HSE06_gap_on_its_mesh_eV": 10.32, "barrier_range_over_the_middle_atoms_eV": 0.79, "barrier_definition": "The bulk's HSE06 conduction edge, lined up on the electrostatic potential at the slab's middle atoms, less the slab's r²SCAN+rVV10 Fermi level. The range is the span of those atoms' line-ups. That span is between single sites of a thin, relaxed slab, and isn't the mean's error. In 173 test designs the innermost atoms alone moved the mean by at most about 0.25 eV.", "bulk_HSE06_and_r2SCAN_edges_seconds_on_16_CPUs": 31, "crystals": ["YF₃ is indexed in Pnma, with a = 6.364 Å, b = 6.838 Å, c = 4.347 Å, as DFT relaxed it. It started from the Crystallography Open Database's entry 4124705, which PET-MAD relaxed first."], "structure_relaxed_by_PET_MAD": {"cell_angstrom": [[0.0, 6.838, 0.0], [-12.729, 0.0, 0.0], [0.0, 0.0, 28.196]], "elements": ["F", "F", "F", "F", "F", "F", "Y", "Y", "Y", "Y", "F", "F", "F", "F", "F", "F", "F", "F", "F", "F", "F", "F", "Y", "Y", "Y", "Y", "F", "F", "F", "F", "F", "F", "F", "F", "F", "F", "F", "F", "Y", "Y", "Y", "Y", "F", "F", "F", "F", "F", "F", "F", "F", "F", "F", "F", "F", "Y", "Y", "Y", "Y", "F", "F", "F", "F", "F", "F", "Re", "Re", "Re", "Re", "Re", "Re", "Re", "Re", "Re", "Re", "Re", "Re", "Re", "Re", "Re", "Re", "Re", "Re", "Re", "Re", "Re", "Re", "Re", "Re", "Re", "Re", "Re", "Re", "Re", "Re", "Re", "Re", "Re", "Re", "Re", "Re", "Re", "Re", "Re", "Re", "Re", "Re", "Re", "Re", "Re", "Re", "Re", "Re", "Re", "Re", "Re", "Re", "Re", "Re", "Re", "Re"], "positions_angstrom": [[-3.843, 3.184, 5.501], [-10.208, 3.184, 5.501], [-3.842, 0.232, 5.5], [-10.207, 0.232, 5.5], [-6.093, 5.128, 6.167], [-12.457, 5.128, 6.167], [-2.383, 1.709, 6.3], [-8.748, 1.709, 6.3], [-3.988, 5.128, 6.665], [-10.352, 5.128, 6.665], [-0.283, 1.709, 6.825], [-6.647, 1.709, 6.825], [-2.026, 3.858, 6.897], [-8.39, 3.858, 6.897], [-2.026, 6.398, 6.897], [-8.39, 6.398, 6.897], [-5.208, 3.779, 8.04], [-11.573, 3.779, 8.04], [-5.208, 6.478, 8.039], [-11.573, 6.478, 8.039], [-3.347, 1.71, 8.199], [-9.711, 1.71, 8.199], [-0.738, 5.129, 8.245], [-7.102, 5.129, 8.245], [-5.532, 1.71, 8.853], [-11.897, 1.71, 8.853], [-3.043, 5.129, 8.955], [-9.408, 5.129, 8.955], [-1.056, 2.987, 9.094], [-7.421, 2.987, 9.094], [-1.056, 0.432, 9.094], [-7.421, 0.432, 9.094], [-4.192, 2.985, 10.261], [-10.569, 2.977, 10.272], [-4.201, 0.444, 10.282], [-10.565, 0.432, 10.26], [-6.148, 5.14, 10.433], [-12.518, 5.14, 10.433], [-2.313, 1.719, 10.567], [-8.69, 1.7, 10.54], [-3.942, 5.136, 10.982], [-10.306, 5.119, 10.986], [-0.116, 1.713, 11.158], [-6.494, 1.703, 11.169], [-2.088, 3.874, 11.422], [-8.422, 3.838, 11.363], [-2.07, 6.42, 11.417], [-8.464, 6.384, 11.401], [-5.058, 3.87, 12.512], [-11.501, 3.886, 12.516], [-5.095, 6.36, 12.569], [-11.419, 6.385, 12.532], [-3.303, 1.699, 12.561], [-9.632, 1.719, 12.537], [-0.678, 5.149, 12.715], [-7.09, 5.115, 12.701], [-5.385, 1.69, 13.094], [-11.717, 1.74, 13.102], [-2.542, 5.284, 13.798], [-9.12, 4.838, 13.691], [-0.867, 3.061, 13.654], [-7.053, 3.14, 13.71], [-0.674, 0.409, 13.682], [-7.253, 0.279, 13.636], [-8.44, 8.85, 16.08], [-7.487, 6.443, 15.949], [-6.598, 10.745, 15.905], [-11.109, 9.335, 16.031], [-10.244, 6.904, 16.009], [-9.361, 11.299, 15.799], [-13.847, 9.8, 15.947], [-12.998, 7.316, 15.904], [-12.043, 11.754, 16.025], [-16.621, 10.267, 16.006], [-15.729, 7.859, 16.031], [-14.866, 5.389, 15.923], [-18.408, 8.322, 16.115], [-17.539, 5.873, 16.006], [-9.666, 9.778, 18.216], [-8.742, 7.318, 18.199], [-7.857, 11.71, 18.038], [-12.405, 10.255, 18.202], [-11.489, 7.801, 18.172], [-10.547, 5.359, 18.151], [-15.095, 10.744, 18.139], [-14.186, 8.3, 18.153], [-13.308, 5.867, 18.154], [-17.856, 11.22, 18.162], [-16.91, 8.784, 18.23], [-16.022, 6.33, 18.168], [-6.936, 9.293, 18.248], [-18.77, 6.811, 18.22], [-8.432, 8.806, 20.471], [-7.523, 6.364, 20.471], [-6.614, 10.76, 20.471], [-11.16, 9.295, 20.471], [-10.251, 6.853, 20.471], [-9.342, 11.249, 20.471], [-13.888, 9.783, 20.471], [-12.978, 7.341, 20.471], [-12.069, 11.737, 20.471], [-16.615, 10.272, 20.471], [-15.706, 7.83, 20.471], [-14.797, 5.387, 20.471], [-18.434, 8.318, 20.471], [-17.524, 5.876, 20.471], [-9.645, 9.783, 22.696], [-8.735, 7.341, 22.696], [-7.826, 11.737, 22.696], [-12.372, 10.272, 22.696], [-11.463, 7.829, 22.696], [-10.554, 5.387, 22.696], [-15.1, 10.76, 22.696], [-14.191, 8.318, 22.696], [-13.281, 5.876, 22.696], [-17.827, 11.249, 22.696], [-16.918, 8.806, 22.696], [-16.009, 6.364, 22.696], [-6.917, 9.295, 22.696], [-18.737, 6.852, 22.696]]}, "structure_relaxed_by_DFT": {"cell_angstrom": [[0.0, 6.838, 0.0], [-12.729, 0.0, 0.0], [0.0, 0.0, 28.196]], "elements": ["F", "F", "F", "F", "F", "F", "Y", "Y", "Y", "Y", "F", "F", "F", "F", "F", "F", "F", "F", "F", "F", "F", "F", "Y", "Y", "Y", "Y", "F", "F", "F", "F", "F", "F", "F", "F", "F", "F", "F", "F", "Y", "Y", "Y", "Y", "F", "F", "F", "F", "F", "F", "F", "F", "F", "F", "F", "F", "Y", "Y", "Y", "Y", "F", "F", "F", "F", "F", "F", "Re", "Re", "Re", "Re", "Re", "Re", "Re", "Re", "Re", "Re", "Re", "Re", "Re", "Re", "Re", "Re", "Re", "Re", "Re", "Re", "Re", "Re", "Re", "Re", "Re", "Re", "Re", "Re", "Re", "Re", "Re", "Re", "Re", "Re", "Re", "Re", "Re", "Re", "Re", "Re", "Re", "Re", "Re", "Re", "Re", "Re", "Re", "Re", "Re", "Re", "Re", "Re", "Re", "Re", "Re", "Re"], "positions_angstrom": [[-3.843, 3.184, 5.501], [-10.208, 3.184, 5.501], [-3.842, 0.232, 5.5], [-10.207, 0.232, 5.5], [-6.093, 5.128, 6.167], [-12.457, 5.128, 6.167], [-2.383, 1.709, 6.3], [-8.748, 1.709, 6.3], [-3.988, 5.128, 6.665], [-10.352, 5.128, 6.665], [-0.283, 1.709, 6.825], [-6.647, 1.709, 6.825], [-2.026, 3.858, 6.897], [-8.39, 3.858, 6.897], [-2.026, 6.398, 6.897], [-8.39, 6.398, 6.897], [-5.208, 3.779, 8.04], [-11.573, 3.779, 8.04], [-5.208, 6.478, 8.039], [-11.573, 6.478, 8.039], [-3.347, 1.71, 8.199], [-9.711, 1.71, 8.199], [-0.738, 5.129, 8.245], [-7.102, 5.129, 8.245], [-5.532, 1.71, 8.853], [-11.897, 1.71, 8.853], [-3.043, 5.129, 8.955], [-9.408, 5.129, 8.955], [-1.056, 2.987, 9.094], [-7.421, 2.987, 9.094], [-1.056, 0.432, 9.094], [-7.421, 0.432, 9.094], [-4.174, 2.995, 10.235], [-10.558, 2.989, 10.245], [-4.181, 0.442, 10.25], [-10.561, 0.436, 10.239], [-6.126, 5.161, 10.396], [-12.502, 5.146, 10.39], [-2.31, 1.725, 10.564], [-8.685, 1.712, 10.54], [-3.912, 5.143, 10.998], [-10.289, 5.124, 11.01], [-0.105, 1.715, 11.127], [-6.455, 1.727, 11.101], [-2.066, 3.88, 11.387], [-8.397, 3.853, 11.324], [-2.052, 6.428, 11.395], [-8.459, 6.395, 11.338], [-5.062, 3.888, 12.463], [-11.511, 3.888, 12.466], [-5.056, 6.382, 12.523], [-11.428, 6.399, 12.5], [-3.321, 1.71, 12.515], [-9.669, 1.738, 12.485], [-0.674, 5.155, 12.708], [-7.059, 5.178, 12.651], [-5.401, 1.719, 13.078], [-11.74, 1.755, 13.101], [-2.549, 5.243, 13.741], [-9.144, 4.902, 13.559], [-0.869, 3.05, 13.591], [-7.075, 3.189, 13.617], [-0.692, 0.404, 13.644], [-7.221, 0.39, 13.426], [-8.496, 8.791, 16.098], [-7.565, 6.341, 16.032], [-6.67, 10.687, 15.822], [-11.159, 9.297, 16.054], [-10.294, 6.834, 16.036], [-9.458, 11.238, 15.653], [-13.893, 9.741, 15.936], [-13.046, 7.268, 15.934], [-12.126, 11.7, 16.026], [-16.671, 10.197, 15.972], [-15.787, 7.786, 16.036], [-14.932, 5.326, 15.95], [-18.478, 8.271, 16.129], [-17.635, 5.815, 16.027], [-9.726, 9.726, 18.144], [-8.832, 7.255, 18.21], [-7.917, 11.646, 18.02], [-12.478, 10.196, 18.164], [-11.556, 7.746, 18.155], [-10.622, 5.291, 18.101], [-15.166, 10.682, 18.108], [-14.252, 8.24, 18.11], [-13.378, 5.804, 18.135], [-17.915, 11.154, 18.104], [-16.975, 8.723, 18.164], [-16.087, 6.267, 18.161], [-6.997, 9.236, 18.177], [-18.842, 6.747, 18.199], [-8.482, 8.773, 20.471], [-7.572, 6.331, 20.471], [-6.663, 10.727, 20.471], [-11.209, 9.262, 20.471], [-10.3, 6.819, 20.471], [-9.391, 11.215, 20.471], [-13.937, 9.75, 20.471], [-13.028, 7.308, 20.471], [-12.118, 11.704, 20.471], [-16.664, 10.238, 20.471], [-15.755, 7.796, 20.471], [-14.846, 5.354, 20.471], [-18.483, 8.285, 20.471], [-17.573, 5.842, 20.471], [-9.694, 9.75, 22.696], [-8.784, 7.308, 22.696], [-7.875, 11.704, 22.696], [-12.421, 10.238, 22.696], [-11.512, 7.796, 22.696], [-10.603, 5.354, 22.696], [-15.149, 10.727, 22.696], [-14.24, 8.284, 22.696], [-13.33, 5.842, 22.696], [-17.876, 11.215, 22.696], [-16.967, 8.773, 22.696], [-16.058, 6.331, 22.696], [-6.966, 9.261, 22.696], [-18.786, 6.819, 22.696]]}, "run_times": ["search of a film's placings with PET-MAD (120 atoms): 106 s on 16 vCPUs (Intel Xeon).", "r²SCAN+rVV10 relaxation of a slab, 5 runs (56 to 120 atoms): 53 to 545 s each on 16 vCPUs (AMD EPYC, Intel Xeon).", "r²SCAN+rVV10 levels of a slab (120 atoms): 61 s on 16 vCPUs (AMD EPYC)."]}